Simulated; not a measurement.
{"material": "amorphous ZnSnO₃", "defect": "interstitial Li", "method": "These results are calculated by density functional theory, in the hybrid HSE06 unless a key names another functional. The film is modelled by 6 periodic cells, with no surface, which were chosen from 8 for a low energy and a wide gap. First the learned potential PET-MAD-S 1.6 quenched them from the melt at about 60 K/ps, with springs to keep hot anions from pairing. r²SCAN then aged each by keeping whichever of over 100 local disturbances lowered it, and r²SCAN+rVV10 relaxed it to zero stress. Plain r²SCAN then relaxed its atoms once more. Each site is a random hollow of a cell. The film only relaxes about the defect, and isn't melted or annealed with it, so an impurity that was there during growth may be bonded otherwise. The search can move the defect by a bond or more, and to another place at each charge. Our plane-wave PAW DFT code relaxed each charge at fixed volume and spin, first in r²SCAN (500 eV) from distorted starts and from the neighbouring charges' structures, and then in HSE06 (450 eV) from the best of those, at the k-point (¼, ¼, ¼), with Γ too for the band edges. Spin–orbit coupling and zero-point motion are left out. Charged cells have Kumagai and Oba's correction, and vertical levels that of Gake et al., both in our own code, with the film's dielectric constants from perturbation theory in r²SCAN, at Γ in one to three of its cells.", "known_error": "In our tests, mostly on vacancies, H and main-group guests in oxides and nitrides, a site's thermodynamic level in HSE06 moved by 0.05 eV in VASP at the same structures (root mean square), by 0.2 in a cell four times as large, and by 0.2 with 60% more starts, which moved a mean of six sites by 0.1. Most hardly moved, and a few by 1 eV or more. Those starts moved HSE06's vertical levels by 0.4 eV, and formation energies in both HSE06 and r²SCAN by 0.2, apart from two sites in Si₃N₄. Where we compared them, HSE06's gaps of such cells lay from about 1.5 eV under measured ones (SiO₂ and AlN) to about 1 over (Nb₂O₅), so whether a level near an edge is in a real film's gap isn't settled.", "check_against_measurements": "In HSE06, eleven vertical levels in amorphous oxides were 0.9 eV from measured absorption, photoemission and detrapping energies (root mean square), which misses our bar of 0.6, though an absorption also has the attraction that these leave out. The error in a change was 1.2 eV, against 2.1 for predicting none. HSE06's thermodynamic levels in two silicate glasses failed against redox potentials in melts: under 80% of pairs were in order, and changes were worse than predicting none. A melt compensates each charge and these cells don't, and the errors follow the defect's charge, by about 1 eV for each unit.", "definitions": "A level is the Fermi level at which two relaxed charges are equal in energy, whatever barrier lies between them. A vertical level keeps the atoms of its first charge, and has no attraction between electron and hole. Each method's edges are its own highest filled and lowest empty levels of the same cell with nothing added. They can be tail states, and they and the film's own traps can lie on the miscoordinated atoms that a fast quench leaves. U is the level at which a charge gains an electron less that at which it loses one. It is given only at sites where every carrier is on or beside the defect, and the spin on the Li changes in both steps with no bond between anions made or broken, so its mean needn't be the difference of the mean levels. A carrier counts as spread if under about half of it lies in a sphere of 15 atoms' volume. So small a cell can't hold a shallow, hydrogen-like state. A state with no unpaired electron is spin-restricted. Each method has its own state of each charge, which is the lowest that it found, except that one with a spread carrier has to be 0.7 eV lower to count, and one with a carrier trapped elsewhere 0.5 eV. Charges that weren't tried can be lower, as the film itself can trap further carriers. A bond is any contact within 0.45 Å of the covalent radii's sum that no third atom bridges at over 80°. Formation energies have the Fermi level at the method's own valence edge, and exchange atoms with bcc Li. They leave out what the glass itself gained, where undoing the defect shows a gain. If the Li held all the change, its formal valence would be the charge. An atom's spin or share is that in its Voronoi cell.", "charges_tried": ["+1", "0"], "site": "2 of 6", "place_angstrom": [7.02, 6.21, 1.72], "the_host_cells_atoms_by_number_of_bonds_in_r2scan": {"O": {"3": 45, "4": 18}, "Sn": {"5": 6, "6": 15}, "Zn": {"3": 1, "4": 16, "5": 4}}, "structure_before_relaxing_made_from_the_r2scan_host": {"lattice_angstrom": [[10.832, 0.157, 0.045], [0.161, 10.828, 0.126], [0.05, 0.124, 10.786]], "positions_angstrom": {"O1": [7.28, -0.57, 0.47], "O2": [10.28, 3.53, 4.04], "O3": [2.62, 6.85, 2.33], "O4": [10.74, 2.54, 8.62], "O5": [5.34, 1.03, 0.39], "O6": [4.28, 2.23, 5.21], "O7": [0.46, 10.65, 7.97], "O8": [9.92, 6.3, 5.51], "O9": [4.39, 8.04, 4.31], "O10": [1.92, 6.47, 4.87], "O11": [2.83, 9.47, 8.55], "O12": [0.17, 2.83, 1.3], "O13": [7.66, 4.17, 1.11], "O14": [9.12, 6.74, 0.62], "O15": [7.57, 5.59, 3.53], "O16": [1.75, 1.35, 4.8], "O17": [0.41, 8.41, 3.28], "O18": [4.75, 5.29, 4.32], "O19": [4.87, 3.87, 10.19], "O20": [6.71, 4.65, 6.32], "O21": [9.94, 0.94, 10.78], "O22": [2.7, 4.18, 1.03], "O23": [7.06, 5.13, 9.09], "O24": [1.08, 6.51, 10.76], "O25": [10.76, 5.83, 2.49], "O26": [5.93, 1.9, 8.03], "O27": [9.7, 0.95, 5.51], "O28": [4.84, 3.27, 2.33], "O29": [9.82, 4.44, -0.44], "O30": [8.26, 7.7, 7.91], "O31": [2.02, 3.95, 3.64], "O32": [3.64, 6.99, 9.78], "O33": [3.99, 10.4, 5.9], "O34": [1.18, 4.23, 6.24], "O35": [2.93, 9.92, 3.08], "O36": [1.48, 7.09, 7.54], "O37": [-1.18, 8.91, 6.09], "O38": [4.21, 9.32, 0.66], "O39": [2.71, 1.56, 2.23], "O40": [9.89, 5.79, 8.17], "O41": [9.67, 9.1, 1.05], "O42": [6.54, 8.41, 2.37], "O43": [10.62, 8.41, 9.11], "O44": [4.95, 7.73, 7.36], "O45": [5.39, 0.21, 3.29], "O46": [6.78, 7.31, 10.35], "O47": [8.55, 10.86, 8.56], "O48": [5.07, 6.04, 1.7], "O49": [1.81, 4.07, 9.32], "O50": [3.94, 4.8, 7.3], "O51": [1.45, 9.39, 5.44], "O52": [8.63, 10.2, 3.62], "O53": [1.51, 9.02, 11.17], "O54": [6.7, 10.35, 6.12], "O55": [0.16, 11.2, 2.95], "O56": [2.75, 1.19, 10.45], "O57": [2.77, 1.43, 7.46], "O58": [6.71, 7.42, 5.26], "O59": [8.24, 1.8, 1.86], "O60": [7.07, 2.43, 4.32], "O61": [7.81, 2.42, 9.65], "O62": [5.51, -0.72, 8.87], "O63": [8.64, 2.92, 6.92], "Sn64": [5.4, 8.87, 5.83], "Sn65": [10.45, 10.08, 4.61], "Sn66": [9.1, 2.76, 0.29], "Sn67": [3.53, 0.73, 3.95], "Sn68": [3.55, 4.93, 2.71], "Sn69": [5.7, 10.12, 1.67], "Sn70": [0.89, 2.21, 3.1], "Sn71": [9.3, 10.88, 1.84], "Sn72": [7.09, 3.52, 8.0], "Sn73": [5.95, 6.79, 3.45], "Sn74": [2.37, 8.17, 3.92], "Sn75": [1.81, 7.9, 9.37], "Sn76": [9.7, 1.3, 7.5], "Sn77": [2.15, 10.49, 6.96], "Sn78": [0.85, 4.44, 0.28], "Sn79": [6.75, 0.69, 9.56], "Sn80": [0.47, 5.12, 4.43], "Sn81": [0.2, 7.51, 1.44], "Sn82": [3.96, 2.6, 11.47], "Sn83": [10.29, 7.51, 7.21], "Sn84": [8.54, 6.44, 9.51], "Zn85": [8.84, 2.72, 4.95], "Zn86": [5.46, 8.07, 9.18], "Zn87": [2.52, 2.88, 5.98], "Zn88": [5.37, 5.97, 6.77], "Zn89": [6.1, 5.05, 0.19], "Zn90": [3.61, 4.97, 9.21], "Zn91": [3.83, 7.4, 0.88], "Zn92": [5.63, 3.63, 4.93], "Zn93": [4.76, 1.12, 6.81], "Zn94": [10.32, 10.14, 9.84], "Zn95": [1.72, 2.03, 9.06], "Zn96": [7.82, 8.21, 0.88], "Zn97": [8.82, 5.42, 2.09], "Zn98": [2.51, 5.79, 6.59], "Zn99": [2.32, 10.43, 1.28], "Zn100": [7.88, -1.35, 7.1], "Zn101": [8.05, 5.95, 5.42], "Zn102": [3.93, 10.55, 9.74], "Zn103": [11.06, 4.34, 8.01], "Zn104": [6.79, 3.03, 2.44], "Zn105": [7.26, 11.3, 4.49], "Li106": [7.02, 6.21, 1.72]}}, "gap_in_hse06_ev": 2.52, "gap_in_r2scan_ev": 1.28, "levels": [{"charges": "+1/0", "above_valence_edge_in_hse06_ev": null, "below_conduction_edge_in_hse06_ev": null, "notes_on_hse06": ["Here there is no value, as a carrier is spread over the cell at charge 0."]}], "states_in_hse06": [{"charge": "+1", "unpaired_electrons": 0, "lowest_of_the_charges_tried_at_fermi_levels": "throughout the gap", "formation_energy_in_r2scan_ev": -3.36, "correction_included_in_hse06_ev": 0.12, "bonds_of_the_added_Li": "O at 1.82, O at 1.87, O at 1.87 Å", "unpaired_electrons_tried_in_either_method": [0], "starts": {"HSE06": 1, "r²SCAN": 6}, "largest_force_ev_per_angstrom": 0.027, "relaxed_positions_of_atoms_that_moved_over_0.15_angstrom": {"O3": [2.29, 7.21, 2.21], "O4": [10.56, 2.6, 8.89], "O7": [0.6, 10.87, 8.1], "O12": [0.45, 2.68, 1.19], "O13": [7.15, 4.51, 1.17], "O14": [9.03, 6.82, 0.46], "O15": [7.66, 5.84, 3.39], "O17": [0.32, 8.39, 3.44], "O19": [4.63, 3.57, 10.01], "O20": [6.81, 4.67, 6.19], "O21": [10.05, 0.74, 10.81], "O23": [6.98, 5.08, 8.97], "O26": [6.12, 1.97, 7.91], "O29": [9.72, 4.47, 0.01], "O36": [1.41, 6.9, 7.53], "O40": [9.77, 5.73, 8.27], "O41": [9.7, 9.07, 1.25], "O43": [10.67, 8.46, 8.96], "O46": [6.7, 7.48, 10.28], "O48": [4.79, 6.23, 1.9], "O53": [1.43, 9.12, 11.02], "O59": [8.42, 1.97, 1.64], "O62": [5.44, -0.59, 8.81], "O63": [8.9, 2.98, 6.86], "Sn66": [9.53, 2.54, 0.01], "Sn68": [3.68, 4.76, 2.77], "Sn72": [7.28, 3.56, 7.77], "Sn78": [0.84, 4.55, 0.46], "Sn81": [0.34, 7.58, 1.53], "Sn84": [8.34, 6.51, 9.46], "Zn85": [8.96, 2.62, 4.88], "Zn86": [5.32, 8.15, 9.16], "Zn89": [6.37, 3.73, -0.3], "Zn91": [3.65, 7.48, 0.88], "Zn94": [10.64, 10.05, 9.95], "Zn97": [8.79, 5.41, 1.82], "Zn101": [8.11, 6.05, 5.25], "Li106": [6.15, 6.03, 0.7]}}, {"charge": "0", "unpaired_electrons": 1, "carriers": "some spread over the cell", "bonds_of_the_added_Li": "O at 1.82, O at 1.86, O at 1.87 Å", "atoms_with_most_spin": [{"atom": "Sn79", "spin": 0.03, "from_the_added_atom_angstrom": 5.8, "bonds": "O at 2.00, O at 2.06, O at 2.10, O at 2.13, O at 2.15, O at 2.16 Å"}], "unpaired_electrons_tried_in_either_method": [1], "starts": {"HSE06": 2, "r²SCAN": 13}, "largest_force_ev_per_angstrom": 0.031, "relaxed_positions_of_atoms_that_moved_over_0.15_angstrom": {"O3": [2.29, 7.22, 2.2], "O4": [10.57, 2.6, 8.89], "O7": [0.6, 10.86, 8.09], "O10": [2.0, 6.4, 4.76], "O12": [0.45, 2.69, 1.18], "O13": [7.14, 4.53, 1.15], "O14": [9.02, 6.83, 0.45], "O15": [7.66, 5.82, 3.38], "O17": [0.31, 8.39, 3.44], "O19": [4.63, 3.57, 10.01], "O20": [6.82, 4.69, 6.18], "O21": [10.05, 0.75, 10.81], "O23": [6.96, 5.09, 8.95], "O26": [6.12, 1.97, 7.9], "O29": [9.71, 4.48, 0.01], "O36": [1.41, 6.9, 7.53], "O40": [9.76, 5.73, 8.27], "O41": [9.69, 9.07, 1.25], "O43": [10.66, 8.46, 8.95], "O46": [6.69, 7.49, 10.28], "O48": [4.79, 6.23, 1.9], "O49": [1.7, 4.12, 9.41], "O53": [1.42, 9.13, 11.01], "O59": [8.42, 1.98, 1.64], "O62": [5.43, -0.59, 8.79], "O63": [8.92, 3.0, 6.85], "Sn66": [9.54, 2.54, 0.01], "Sn68": [3.67, 4.77, 2.77], "Sn72": [7.29, 3.56, 7.76], "Sn78": [0.84, 4.56, 0.46], "Sn81": [0.33, 7.58, 1.53], "Sn84": [8.33, 6.51, 9.46], "Zn85": [8.95, 2.62, 4.88], "Zn86": [5.31, 8.17, 9.15], "Zn89": [6.37, 3.73, -0.32], "Zn91": [3.66, 7.48, 0.88], "Zn94": [10.64, 10.05, 9.94], "Zn97": [8.78, 5.41, 1.81], "Zn101": [8.12, 6.06, 5.25], "Li106": [6.13, 6.03, 0.68]}}]}